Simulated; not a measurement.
{"formula": "K3TmV2O8", "space_group": "P-3m1", "property": "effective masses", "method": {"name": "r²SCAN without spin–orbit coupling or phonons, as the bare bands' conductivity masses, averaged over each edge's carriers at 300 K", "program": "Our DFT code and BoltzTraP2 26.3.1"}, "notes": ["A carrier's mass is the harmonic mean over directions.", "The distance to the next band is the least at one k-point, among the states within 0.1 eV of the edge.", "Real 4f levels, which are left out, can lie within the gap, and then take the place of a band edge.", "The remaining notes are on the crystal's structure and ground state.", "Tm is calculated as trivalent, with its 4f electrons held in the core, so their moment and levels are left out. Its PAW file is pslibrary's, regenerated with an added f projector that was set by agreement with VASP.", "Tm's empty 4f level may really lie below the conduction band, and narrow the gap.", "The gap in r²SCAN is usually too narrow, unless a real 4f level lies inside it."], "caution": "Some of these results are doubtful; see the notes after them.", "structure": {"cell": {"a": 5.872, "c": 7.491}, "sites": [["K", "1a", 0, 0, 0], ["K", "2d", "1/3", "2/3", 0.3179], ["Tm", "1b", 0, 0, 0.5], ["V", "2d", "1/3", "2/3", 0.7579], ["O", "2d", "1/3", "2/3", 0.9774], ["O", "6i", 0.1738, 0.8262, 0.6758]], "relaxed_in": "r²SCAN", "starting_structure": "a measured one from the Crystallography Open Database"}, "values": {"electron_mass_mₑ": 1.9, "electron_masses_by_direction_mₑ": {"in the ab plane": 1.5, "along c": 3.6}, "electron_density_of_states_mass_mₑ": 2.9, "effective_density_of_conduction_states_at_300_K_per_cm3": 1.2e+20, "conduction_bottom_at": "Γ", "distance_to_the_next_conduction_band_eV": 0.0, "hole_mass_mₑ": 3.2, "hole_masses_by_direction_mₑ": {"in the ab plane": 3.1, "along c": 3.5}, "hole_density_of_states_mass_mₑ": 9.2, "effective_density_of_valence_states_at_300_K_per_cm3": 7e+20, "valence_top_at": "M", "distance_to_the_next_valence_band_eV": 0.0}, "ground_state": {"method": "r²SCAN", "program": "our DFT code", "energy_above_hull_meV_per_atom": 0, "magnetic_order_without_4f_moments": "none"}, "notes_on_the_results": {"notes": ["Two bands meet at the conduction bottom."], "on_the_method": {"known_error": "We have no test on bands as narrow as its holes', whose masses depend strongly on the functional, and whose real carriers often hop as small polarons."}}, "run_times": {"this_property": ["Our DFT code, r²SCAN single point with band energies, 2 runs (14 atoms, 48 k-points): 7 s (bands at 1 k-point) and 12 s (bands at 38 k-points) on 4 vCPUs (AMD EPYC).", "Our DFT code, r²SCAN single point with band energies, 4 runs (14 atoms, 48 k-points): from 11 s (bands at 233 k-points) to 30 s (bands at 320 k-points) on 16 vCPUs, summing to 64 s.", "BoltzTraP2, band interpolation and Boltzmann transport (14 atoms, 9 bands, 490 irreducible k-points): 7 s on 4 vCPUs (Intel Xeon).", "Together these used 19 vCPU-minutes."]}}